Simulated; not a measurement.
{"formula": "LaS", "space_group": "Fm-3m", "property": "relaxed structure and ground state", "method": {"name": "LDA", "program": "dft", "in_general": "The crystal is relaxed with density functional theory in a plane-wave PAW code, using LDA, the local density approximation, with spin. DFT starts from a learned potential's guess (PET-MAD or PET-OMat) where that lies near the starting structure, and from the starting structure too where the guess goes far. A few collinear magnetic orders are tried wherever a moment survives, and the relaxation keeps the starting symmetry unless such an order lowers it. All this is at 0 K, for perfectly ordered crystals, without zero-point energy, spin–orbit coupling, a Hubbard U or long-range dispersion forces.", "caveats": ["Its PAW files were made for PBE, and in tests two programs' LDA formation energies typically differed by 0.01 eV per atom, and by 0.02 in oxides."]}, "structure": {"cell": {"a": 5.768}, "sites": [["La", "4a", 0, 0, 0], ["S", "4b", 0.5, 0.5, 0.5]], "relaxed_in": "LDA", "starting_structure": "a measured one from the Crystallography Open Database", "before_relaxation": {"space_group": "Fm-3m", "cell": {"a": 5.854}, "sites": [["La", "4a", 0, 0, 0], ["S", "4b", 0.5, 0.5, 0.5]]}}, "values": {"volume_Å3_per_atom": 23.98, "density_g_per_cm3": 5.92, "formation_energy_eV_per_atom": -2.293, "band_gap_eV": 0.0, "magnetic_order": "none"}, "measured": ["Measured at an unlisted temperature: a = 5.854 Å (High Temperature Science 2, 398, 1970; COD 1539531). The relaxed volume is 4.3% smaller."], "notes_on_the_results": {"notes": ["Relaxed LaS: space group Fm-3m, 2 atoms in the primitive cell, 23.98 Å³ per atom, 5.92 g/cm³", "Neighbours: La has 6 S at 2.88 Å [LaS₆ octahedron]. S has 6 La at 2.88 Å.", "Formation energy: −2.293 eV per atom, from double hcp La (space group P6_3/mmc) and orthorhombic S₈ (space group Fddd).", "Magnetism: no moments. No lower state came from starting with parallel spins.", "Band gap (LDA): none, so it is a metal. The density of states at the Fermi level, averaged over about 0.1 eV, is 0.58 per eV per atom."]}, "run_times": {"this_calculation": ["LDA single point, 4 runs (2 atoms): from 1 s (6×6×6 k-mesh, spin-polarised) to 6 s (11×11×11 k-mesh, spin-polarised, light settings) on 4 vCPUs (Intel Xeon), summing to 10 s.", "LDA relaxation, 2 runs (2 atoms): 12 s (12×12×12 k-mesh, 5 steps) and 16 s (16×16×16 k-mesh, 4 steps) on 4 vCPUs (Intel Xeon).", "LDA single point with band energies (2 atoms, 1,024 k-points, bands at 145 k-points): 2 s on 4 vCPUs (Intel Xeon).", "Together these used 2.7 vCPU-minutes."]}}